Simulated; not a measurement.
{"formula": "SrIrGe", "space_group": "P4/nmm", "property": "Mössbauer parameters", "of": {"nucleus": "193Ir"}, "method": {"name": "r²SCAN+rVV10", "program": "our DFT code", "known_error": "In our tests its isomer shifts missed 7 measured ones by 0.12 mm/s on average, of a range of 2.5, but none was in an alloy."}, "notes": ["The parameters are for atoms at rest. They are calculated with harder PAW data than usual. Velocities are for the γ ray of 73 keV. The splitting has the sign of eQVzz, for the ground level's tabulated quadrupole moment Q of +751 mb (Stone, IAEA, INDC(NDS)-0833, 2021).", "The isomer shift is against Ir metal, from the density at the nucleus by a straight line that is fitted to the measured shifts of 7 sites. So few sites make the known error itself unsure, and five of them are complex ions, which we calculated in salts of our own choice. We have compared this nucleus's splitting with measurement in only one oxide, where they agreed.", "Spin–orbit coupling is left out, which can move the gradients at and beside Ir. In our tests it moved some heavy elements' by next to nothing, and Bi's in Bi₂Se₃ by over half.", "In our repeats, our DFT code's and VASP's largest splittings of this nucleus differed by over a quarter in 8 of 34 crystals."], "structure": {"origin_choice": 2, "cell": {"a": 4.167, "c": 8.274}, "sites": [["Sr", "2c", 0.25, 0.25, 0.3107], ["Ir", "2a", 0.75, 0.25, 0], ["Ge", "2c", 0.25, 0.25, 0.8377]], "relaxed_in": "r²SCAN+rVV10", "starting_structure": "a calculated one from the Alexandria database"}, "values": {"sites": {"Ir": {"isomer_shift_mm_per_s": -0.53}}}, "ground_state": {"method": "r²SCAN+rVV10", "program": "our DFT code", "energy_above_hull_meV_per_atom": 17, "magnetic_order": "none"}, "notes_on_the_results": {"notes": ["By Löwdin's projections, Ir's d orbitals hold 8.08 electrons, and dxy + dx²−y² − (dxz + dyz)/2 − dz² is −0.17, with z along the axis of Vzz. These counts move charge from anions to cations, so they compare only between sites with like neighbours, and to about 0.03 electron. A positive imbalance makes Vzz more positive, but uneven p orbitals, which aren't counted, often outweigh it."]}, "run_times": {"this_property": ["Our DFT code, r²SCAN+rVV10 single point with electric field gradients (6 atoms, 2,744 k-points, 800 eV cutoff): 31 s on 16 vCPUs (AMD EPYC).", "Our DFT code, r²SCAN+rVV10 single point with electric field gradients (6 atoms, 1,280 k-points, 800 eV cutoff): 53 s on 4 vCPUs (AMD EPYC).", "Our DFT code, r²SCAN+rVV10 single point (6 atoms, 576 k-points): 15 s on 4 vCPUs (AMD EPYC).", "Together these used 13 vCPU-minutes."]}}